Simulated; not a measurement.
{"formula": "Y2RuZn6", "space_group": "P-3m1", "property": "plasma frequency and Fermi velocity", "method": {"name": "r²SCAN", "program": "The DFT code and BoltzTraP2 26.3.1", "known_error": "In our tests on 28 metals, its plasma frequencies missed the measured ones by 13% in the median and were mostly too high, most of all in the magnets Fe and FeSn, at 1.7 and 2.6 times the measured."}, "notes": ["BoltzTraP2 interpolated the bands from 394 irreducible k-points. The sums over the Fermi surface are at 300 K, without spin–orbit coupling. The plasma frequency is Drude's, unscreened. All electrons are taken to have one mean free path λ, which isn't calculated. Correlations that make electrons heavier are left out."], "values": {"plasma_frequency_eV": 3.46, "rms_fermi_velocity_1e5_m_per_s": 3.77, "resistivity_times_mean_free_path_1e-16_ohm_m2": 17.2, "lowest_plasma_frequency_eV": 3.41, "highest_plasma_frequency_eV": 3.57, "resistivity_times_mean_free_path_along_best_axis_1e-16_ohm_m2": 15.9, "resistivity_times_mean_free_path_along_worst_axis_1e-16_ohm_m2": 17.9}, "structure": {"cell": {"a": 5.616, "c": 5.729}, "sites": [["Y", "2d", "1/3", "2/3", 0.1471], ["Ru", "1a", 0, 0, 0], ["Zn", "6i", 0.1765, 0.8235, 0.6686]], "relaxed_in": "r²SCAN", "starting_structure": "a calculated one from the Alexandria database"}, "ground_state": {"method": "r²SCAN", "program": "dft", "energy_above_hull_meV_per_atom": 29, "magnetic_order": "none"}, "notes_on_the_results": {"notes": ["The plasma frequency is 3.41 eV in the ab plane and 3.57 along c, with a root mean square of 3.46. On their own k-mesh, these sums have 0.56 states per eV and atom at the Fermi level.", "The resistivity times λ is 17.9 × 10⁻¹⁶ Ω m² in the ab plane and 15.9 along c, with a harmonic mean of 17.2."]}, "run_times": {"this_property": ["r²SCAN single point with band energies (9 atoms, 336 k-points, bands at 62 k-points): 18 s on 4 vCPUs (AMD EPYC).", "r²SCAN single point with band energies, 4 runs (9 atoms, 336 k-points): from 8 s (bands at 162 k-points) to 16 s (bands at 320 k-points) on 16 vCPUs (AMD EPYC), summing to 47 s.", "BoltzTraP2, band interpolation and Boltzmann transport, 3 runs (9 atoms, 5 bands): from 4 s (62 irreducible k-points) to 6 s (394 irreducible k-points) on 4 vCPUs (AMD EPYC), summing to 14 s.", "Together these used 15 vCPU-minutes."]}}